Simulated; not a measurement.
{"series": "Core levels after adsorption of water and the alcohols, ROH, on amorphous Si₃N₄ with 4.3 F and 4.3 NH per nm²", "what_changes": "the group R", "about": "These values are gathered from the members' own records, and the series may have further members that aren't given here. A pair of members is compared in the methods that have both. The methods disagree on it if two put it in opposite orders, each by more than any stated margin, and it's otherwise too close to tell if one is within that margin. Signs are counted likewise. A percentage is null where the mean size is within the margin. Agreement between methods doesn't show that they're right.", "quantities": [{"quantity": "O 1s binding energy from the clean face's vacuum level, in eV", "methods_and_checks": ["Plane-wave PAW DFT in VASP 6.6.1, as the difference of total energies with and without a core hole, corrected on a surface for the hole's periodic images. Each functional takes the same structure, which r²SCAN+rVV10 in our DFT code relaxed, mostly from a learned potential's proposal. Each element's binding energies are tied to one measured line, so the functionals' agreement on their size shows little, and it's their changes between members that test them. The runs have a frozen core, and on our test molecules r²SCAN's 2p shifts of Al, Si, P and S were on average 6 to 7% larger than all-electron PySCF's, by up to 0.6 eV, and some metals' were off by as large a share or more. A small shift whose initial- and final-state parts nearly cancel can be off by a larger one. A member with unlike atoms of an element gives the sort that its note names. Unless the quantity names an element, that atom can be of another element from one member to the next, as the one that binds comes first. Outside metals each face has its own zero, its vacuum level, so a change of binding energy between faces includes that of their potentials, and spectra wouldn't show it as it stands. Members can differ in their site and coverage, and their own records have the known errors."], "members": [{"member": "MeOH", "note": "1s of O in MeOH, bonded to H and C, and to Si of the surface; its sort is unchecked against measurements", "r²SCAN": 538.91, "HSE06": 538.93, "PBEsol": 538.92}, {"member": "EtOH", "note": "1s of O in EtOH, bonded to H and C, and to Si of the surface; its sort is unchecked against measurements", "r²SCAN": 538.69, "HSE06": 538.72, "PBEsol": 538.71}], "agreement": {"margin": 0.1, "all methods": {"on_each_member's_sign": {"agree": 2, "disagree": 0}, "on_each_pair's_order": {"agree": 1, "disagree": 0}}, "HSE06 against r²SCAN": {"on_each_member's_sign": {"agree": 2, "disagree": 0}, "on_each_pair's_order": {"agree": 1, "disagree": 0}, "mean_difference": 0.025, "mean_absolute_difference_as_percent_of_the_mean_size": 0.0, "mean_absolute_difference_in_changes_between_members_as_percent_of_their_mean_size": 4.5}, "PBEsol against r²SCAN": {"on_each_member's_sign": {"agree": 2, "disagree": 0}, "on_each_pair's_order": {"agree": 1, "disagree": 0}, "mean_difference": 0.015, "mean_absolute_difference_as_percent_of_the_mean_size": 0.0, "mean_absolute_difference_in_changes_between_members_as_percent_of_their_mean_size": 4.5}}}, {"quantity": "shift of the named atom's line from the free molecule's, in eV", "methods_and_checks": ["Plane-wave PAW DFT in VASP 6.6.1, as the difference of total energies with and without a core hole, corrected on a surface for the hole's periodic images. Each functional takes the same structure, which r²SCAN+rVV10 in our DFT code relaxed, mostly from a learned potential's proposal. Each element's binding energies are tied to one measured line, so the functionals' agreement on their size shows little, and it's their changes between members that test them. The runs have a frozen core, and on our test molecules r²SCAN's 2p shifts of Al, Si, P and S were on average 6 to 7% larger than all-electron PySCF's, by up to 0.6 eV, and some metals' were off by as large a share or more. A small shift whose initial- and final-state parts nearly cancel can be off by a larger one. A member with unlike atoms of an element gives the sort that its note names. Unless the quantity names an element, that atom can be of another element from one member to the next, as the one that binds comes first. Outside metals each face has its own zero, its vacuum level, so a change of binding energy between faces includes that of their potentials, and spectra wouldn't show it as it stands. Members can differ in their site and coverage, and their own records have the known errors."], "members": [{"member": "MeOH", "note": "1s of O in MeOH, bonded to H and C, and to Si of the surface; counted from free MeOH's O bonded to H and C; its sort is unchecked against measurements", "r²SCAN": -0.19, "HSE06": -0.17, "PBEsol": -0.26}, {"member": "EtOH", "note": "1s of O in EtOH, bonded to H and C, and to Si of the surface; counted from free EtOH's O bonded to H and C; its sort is unchecked against measurements", "r²SCAN": -0.07, "HSE06": -0.04, "PBEsol": -0.13}], "agreement": {"margin": 0.1, "all methods": {"on_each_member's_sign": {"agree": 1, "disagree": 0, "too_close_to_tell": 1}, "on_each_pair's_order": {"agree": 1, "disagree": 0}}, "HSE06 against r²SCAN": {"on_each_member's_sign": {"agree": 1, "disagree": 0, "too_close_to_tell": 1}, "on_each_pair's_order": {"agree": 1, "disagree": 0}, "mean_difference": 0.025, "mean_absolute_difference_as_percent_of_the_mean_size": 19.2, "mean_absolute_difference_in_changes_between_members_as_percent_of_their_mean_size": 8.3}, "PBEsol against r²SCAN": {"on_each_member's_sign": {"agree": 1, "disagree": 0, "too_close_to_tell": 1}, "on_each_pair's_order": {"agree": 1, "disagree": 0}, "mean_difference": -0.065, "mean_absolute_difference_as_percent_of_the_mean_size": 50.0, "mean_absolute_difference_in_changes_between_members_as_percent_of_their_mean_size": 8.3}}}, {"quantity": "C 1s binding energy from the clean face's vacuum level, in eV", "methods_and_checks": ["Plane-wave PAW DFT in VASP 6.6.1, as the difference of total energies with and without a core hole, corrected on a surface for the hole's periodic images. Each functional takes the same structure, which r²SCAN+rVV10 in our DFT code relaxed, mostly from a learned potential's proposal. Each element's binding energies are tied to one measured line, so the functionals' agreement on their size shows little, and it's their changes between members that test them. The runs have a frozen core, and on our test molecules r²SCAN's 2p shifts of Al, Si, P and S were on average 6 to 7% larger than all-electron PySCF's, by up to 0.6 eV, and some metals' were off by as large a share or more. A small shift whose initial- and final-state parts nearly cancel can be off by a larger one. A member with unlike atoms of an element gives the sort that its note names. Unless the quantity names an element, that atom can be of another element from one member to the next, as the one that binds comes first. Outside metals each face has its own zero, its vacuum level, so a change of binding energy between faces includes that of their potentials, and spectra wouldn't show it as it stands. Members can differ in their site and coverage, and their own records have the known errors."], "members": [{"member": "MeOH", "note": "1s of C in MeOH, bonded to 3 H and O; its sort is unchecked against measurements", "r²SCAN": 292.19, "HSE06": 292.24, "PBEsol": 292.07}, {"member": "EtOH", "note": "1s of C in EtOH, bonded to 2 H, O and C; its sort is unchecked against measurements", "r²SCAN": 292.21, "HSE06": 292.28, "PBEsol": 292.13}], "agreement": {"margin": 0.1, "all methods": {"on_each_member's_sign": {"agree": 2, "disagree": 0}, "on_each_pair's_order": {"agree": 0, "disagree": 0, "too_close_to_tell": 1}}, "HSE06 against r²SCAN": {"on_each_member's_sign": {"agree": 2, "disagree": 0}, "on_each_pair's_order": {"agree": 0, "disagree": 0, "too_close_to_tell": 1}, "mean_difference": 0.06, "mean_absolute_difference_as_percent_of_the_mean_size": 0.0, "mean_absolute_difference_in_changes_between_members_as_percent_of_their_mean_size": null}, "PBEsol against r²SCAN": {"on_each_member's_sign": {"agree": 2, "disagree": 0}, "on_each_pair's_order": {"agree": 0, "disagree": 0, "too_close_to_tell": 1}, "mean_difference": -0.1, "mean_absolute_difference_as_percent_of_the_mean_size": 0.0, "mean_absolute_difference_in_changes_between_members_as_percent_of_their_mean_size": null}}}, {"quantity": "shift from the substrate's own line, of a surface atom that the species has changed, in eV", "methods_and_checks": ["Plane-wave PAW DFT in VASP 6.6.1, as the difference of total energies with and without a core hole, corrected on a surface for the hole's periodic images. Each functional takes the same structure, which r²SCAN+rVV10 in our DFT code relaxed, mostly from a learned potential's proposal. Each element's binding energies are tied to one measured line, so the functionals' agreement on their size shows little, and it's their changes between members that test them. The runs have a frozen core, and on our test molecules r²SCAN's 2p shifts of Al, Si, P and S were on average 6 to 7% larger than all-electron PySCF's, by up to 0.6 eV, and some metals' were off by as large a share or more. A small shift whose initial- and final-state parts nearly cancel can be off by a larger one. A member with unlike atoms of an element gives the sort that its note names. Unless the quantity names an element, that atom can be of another element from one member to the next, as the one that binds comes first. Outside metals each face has its own zero, its vacuum level, so a change of binding energy between faces includes that of their potentials, and spectra wouldn't show it as it stands. Members can differ in their site and coverage, and their own records have the known errors."], "members": [{"member": "MeOH", "note": "2p3/2 of surface Si bonded to 4 N, and to O of the species; its sort is unchecked against measurements", "r²SCAN": 0.12, "HSE06": 0.13, "PBEsol": 0.12}, {"member": "EtOH", "note": "2p3/2 of surface Si bonded to 4 N, and to O of the species; its sort is unchecked against measurements", "r²SCAN": 0.11, "HSE06": 0.12, "PBEsol": 0.11}], "agreement": {"margin": 0.1, "all methods": {"on_each_member's_sign": {"agree": 2, "disagree": 0}, "on_each_pair's_order": {"agree": 0, "disagree": 0, "too_close_to_tell": 1}}, "HSE06 against r²SCAN": {"on_each_member's_sign": {"agree": 2, "disagree": 0}, "on_each_pair's_order": {"agree": 0, "disagree": 0, "too_close_to_tell": 1}, "mean_difference": 0.01, "mean_absolute_difference_as_percent_of_the_mean_size": 8.7, "mean_absolute_difference_in_changes_between_members_as_percent_of_their_mean_size": null}, "PBEsol against r²SCAN": {"on_each_member's_sign": {"agree": 2, "disagree": 0}, "on_each_pair's_order": {"agree": 0, "disagree": 0, "too_close_to_tell": 1}, "mean_difference": 0.0, "mean_absolute_difference_as_percent_of_the_mean_size": 0.0, "mean_absolute_difference_in_changes_between_members_as_percent_of_their_mean_size": null}}}]}